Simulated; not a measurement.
{"title": "On CoCl₂(10-14), one Co atom takes 1 PEt₃", "sort": "ligand addition", "process": "A model of a step in thermal atomic layer etching. Materials and reagents are varied systematically, so this pair needn't be a known or workable etch.", "surface": "CoCl₂(10-14). The reacting atom is one of the top Co atoms, chosen for its low coordination. It starts with 5 Cl as neighbours, of which no Cl is terminal.", "notation": "Each energy is that of its equation's right side less the left, so it's negative where energy is released. What isn't in square brackets is a gas. PEt₃ is triethylphosphine.", "series": [{"series": "On chlorides, heavier halides and chlorinated surfaces, a metal atom takes 1 PEt₃", "what_changes": "the surface", "here": "CoCl₂(10-14)"}, {"series": "On the (10-14) face of a dichloride of the CdCl₂ type, a metal atom takes 1 PEt₃", "what_changes": "the compound", "here": "CoCl₂"}, {"series": "On CoCl₂(10-14), one Co atom takes 1 of a neutral base", "what_changes": "the ligand", "here": "PEt₃"}, {"series": "On CoCl₂(10-14), one Co atom takes one PEt₃ after another", "what_changes": "their number", "here": 1}], "method": {"slab": "The slab was cut from the crystal, at r²SCAN+rVV10's lattice, as a stoichiometric and nonpolar one whose ending the learned potential PET-MAD chose. Both its sides were relaxed in r²SCAN+rVV10 before its lowest atoms were held. Its ions start in high spin, all parallel. The searches for lower electronic states keep that order, and no Hubbard U is used. For this record DFT relaxed all but the 18 held atoms of the slab's 72 (Co₂₄Cl₄₈), in a periodic cell of 12.70 by 12.70 Å at 67° (1.49 nm²) that is 27.5 Å high.", "dft": "Plane-wave PAW DFT in our DFT code, with a cutoff of 570 eV (around which the plane waves fade out), the Γ point alone, Gaussian smearing of 0.02 eV and a dipole correction. Each gas is one molecule in a box, at the same cutoff. Structures were converged on r²SCAN+rVV10's own forces, to 0.03 eV/Å unless a doubt says otherwise, by our optimiser, in which a learned potential only chooses the next point. Each energy is then a single point with a search for lower electronic states, magnetic ones included. The values in HSE06-D3(BJ), rev-vdW-DF2, RPBE and ωB97M-V are such single points on r²SCAN+rVV10's structures, and not those methods' own minima or saddles. RPBE has no dispersion term, so can put a state that dispersion binds, as it does a large adsorbed molecule, far too high.", "search": "Each changed surface was searched with the potential PET-MAD-S 1.6, learned from r²SCAN without spin, with D3(BJ) added, in 336 to 480 relaxations from random starts, short hot dynamics, ligands placed anew and hops of anions. That potential was shown Mg in place of Co, and Zn for the reacting atom, and in a second search Co itself there, for low spin. The lowest forms were then annealed and ranked again by a second learned potential, for further starts. Only forms in which every ligand is whole and bonded to the reacting atom, and no other metal atom has moved by over 1.6 Å, were counted. Those counts include a deeper search, from new starts and with more moves of anions, for the surface without its Co atom and 2 Cl. The vacancy was also searched without the limit on moves, which gained 0.1 eV at most. Molecules' shapes and spins were searched with the learned potential OrbMol-v2. DFT relaxed the lowest one or few of each, and its own lowest is given. A lower form may exist.", "crystal": "The bulk crystal is CoCl₂ in the space group R-3m, relaxed in r²SCAN+rVV10, with a 7×7×7 mesh of k-points. It starts as a ferromagnet, and its largest moment in μB ends at 2.7 in HSE06-D3(BJ), 2.5 in RPBE, 2.5 in rev-vdW-DF2, 2.6 in r²SCAN+rVV10 and 2.7 in ωB97M-V."}, "known_errors": ["This sort of step hasn't been checked against measurements on surfaces.", "A search with twice the effort and another seed led DFT to a form of one of the changed surfaces over 0.1 eV lower in 11 of 46 repeated cases (by up to 1.33 eV). Those repeats were made without any deeper search. On halides, slabs with 1.5 to 2.1 times the atoms changed 12 cases' energies by 0.076 eV on average (2.1% of their mean size), and by at most 0.22. VASP, on the same structures and where it found the same total moments, changed 26 cases' energies by 0.035 eV on average (1.3% of their mean size), and by at most 0.18. A finer k-mesh changed 24 cases' energies by 0.007 eV on average (0.2% of their mean size), and by at most 0.08.", "With two or more ligands on the atom, one search alone can miss a far lower form. ", "Molecules and crystals passed our check of the changes between like cases, against measured or tabulated enthalpies, which include the vibrations that these energies lack. r²SCAN+rVV10's mean errors, with their shares of the enthalpies' mean size, were 0.17 eV (5%) for 19 sublimations of halides, 0.10 eV (9%) for 13 gaseous dimers and adducts, 0.31 eV (33%) for 9 gas reactions that each exchange two to four F for Cl (half of it from InF₃ alone) and 0.33 eV (35%) for 4 reactions that form gaseous acetylacetonates. In the first two groups its values mostly lie above the enthalpies. On r²SCAN+rVV10's structures the four shares were 4, 8, 50 and 52% in HSE06-D3(BJ); 11, 10, 39 and 46% in rev-vdW-DF2; 43, 42, 41 and 53% in RPBE; 4, 5, 35 and 24% in ωB97M-V.", "Energies are electronic ones, extrapolated to no smearing, with no zero-point, thermal or entropy terms and no spin–orbit coupling. They hold for this slab and coverage, and the slab's size wasn't varied for this case.", "These are differences between minima. No barrier was calculated, nor any decomposition of the ligands, and each gas is the one written molecule, though some would condense or form larger ones."], "values": [{"quantity": "energy to take up the last ligand", "definition": "[the starting surface] + PEt₃ → [the surface with 1 PEt₃ on its Co atom]", "eV": {"r²SCAN+rVV10": -1.64, "HSE06-D3(BJ)": -1.63, "rev-vdW-DF2": -1.59, "RPBE": -0.48}, "agreement": "The 3 methods with dispersion agree on the sign, and span 0.05 eV, or 3% of r²SCAN+rVV10's value. RPBE, without dispersion, has the same sign as r²SCAN+rVV10."}, {"quantity": "energy for the atom to leave with its ligands", "definition": "[the surface with 1 PEt₃ on its Co atom] → [the surface without its Co atom and 2 Cl] + CoCl₂(PEt₃)", "eV": {"r²SCAN+rVV10": 2.82, "HSE06-D3(BJ)": 3.08, "rev-vdW-DF2": 2.15, "RPBE": 0.18}, "agreement": "The 3 methods with dispersion agree on the sign, and span 0.93 eV, or 33% of r²SCAN+rVV10's value. RPBE, without dispersion, has the same sign as r²SCAN+rVV10."}, {"quantity": "energy for the atom to leave as its plain halide", "definition": "[the starting surface] → [the surface without its Co atom and 2 Cl] + CoCl₂", "eV": {"r²SCAN+rVV10": 2.85, "HSE06-D3(BJ)": 3.03, "rev-vdW-DF2": 2.12, "RPBE": 0.88, "ωB97M-V": 3.11}, "agreement": "The 4 methods with dispersion agree on the sign, and span 0.99 eV, or 35% of r²SCAN+rVV10's value. RPBE, without dispersion, has the same sign as r²SCAN+rVV10."}, {"quantity": "energy of the whole removal from this site", "definition": "[the starting surface] + PEt₃ → [the surface without its Co atom and 2 Cl] + CoCl₂(PEt₃)", "eV": {"r²SCAN+rVV10": 1.18, "HSE06-D3(BJ)": 1.45, "rev-vdW-DF2": 0.56, "RPBE": -0.31, "ωB97M-V": 1.67}, "agreement": "The 4 methods with dispersion agree on the sign, and span 1.11 eV, or 94% of r²SCAN+rVV10's value. RPBE, without dispersion, has the opposite sign to r²SCAN+rVV10."}, {"quantity": "energy of the whole removal from the bulk crystal", "definition": "[one Co atom's share of the bulk crystal] + PEt₃ → CoCl₂(PEt₃)", "eV": {"r²SCAN+rVV10": 0.63, "HSE06-D3(BJ)": 0.78, "rev-vdW-DF2": 0.33, "RPBE": -0.42, "ωB97M-V": 0.94}, "agreement": "The 4 methods with dispersion agree on the sign, and span 0.61 eV, or 97% of r²SCAN+rVV10's value. RPBE, without dispersion, has the opposite sign to r²SCAN+rVV10."}], "notes": ["For the surface with 1 PEt₃ on its Co atom, a form whose total moment is 2 μB smaller lies only 0.28 eV higher in r²SCAN+rVV10. The other methods didn't calculate it.", "For CoCl₂(PEt₃), a form whose total moment is 2 μB smaller lies only 0.09 eV higher in r²SCAN+rVV10. The other methods didn't calculate it.", "In rev-vdW-DF2 a slab has next to no gap where r²SCAN+rVV10 gives it one, so those values are less sure.", "HSE06-D3(BJ)'s values are less sure, since the program warned of the starting surface, the surface with 1 PEt₃ on its Co atom and the surface without its Co atom and 2 Cl (dispersion reference change).", "D3's coefficients for Co switch near these structures, by a step of about 0.05 eV for each such atom, so HSE06-D3(BJ)'s values, and any that build on them, are less sure."], "states": {"about": "All of these are r²SCAN+rVV10's, unless a key names another method. An atom's number is its place in the cell, and a bonded neighbour is any atom within about 1.3 times the sum of the covalent radii. Atoms' moments are Hirshfeld's. A slab's gap and edges are those of the whole thin slab at its k-points, surface states and underside included, so they aren't the material's own. Where a molecule has no bound empty level, its LUMO is a state of its box. The dipole is the whole cell's, and is positive where its positive end is on top. Numbers differ from state to state. Positions are those of the reacting atom, its ligands and their bonded neighbours, or of the atoms around a vacancy, with the vacuum along +z.", "each": [{"state": "the starting surface", "formula": "Co₂₄Cl₄₈", "bonded_neighbours_Å": {"Co15": "Cl63 2.32, Cl62 2.32, Cl44 2.35, Cl60 2.49, Cl45 2.49"}, "bonds_that_tie_it_to_the_surface_Å": {"Co15": [2.32, 2.32, 2.35, 2.49, 2.49]}, "bader_charges_e": {"Co15": 1.21}, "moments_muB": {"cell": 72.0, "Co15": 2.64, "sizes on the other Co": "2.62 to 2.64"}, "gap_eV": {"r²SCAN+rVV10": 1.56, "HSE06-D3(BJ)": 3.9}, "band_edges_from_the_vacuum_eV": {"r²SCAN+rVV10": {"highest_filled": -6.66, "lowest_empty": -5.1}, "HSE06-D3(BJ)": {"highest_filled": -7.62, "lowest_empty": -3.72}}, "dipole_e_Å": 0.01, "positions_Å": "Co15 14.56 9.95 13.64; Cl44 14.70 9.74 11.30; Cl45 14.06 7.51 13.74; Cl60 17.00 9.46 13.74; Cl62 15.25 12.11 14.14; Cl63 12.31 10.15 14.15"}, {"state": "the surface with 1 PEt₃ on its Co atom", "formula": "Co₂₄PC₆H₁₅Cl₄₈", "other_starts_relaxed_by_dft_lie_higher_by_eV": [0.01, 0.01, 0.01, 0.28, 0.29, 0.33], "bonded_neighbours_Å": {"Co15": "P73 2.39, Cl63 2.41, Cl62 2.42, Cl44 2.51, Cl60 2.54, Cl45 2.55"}, "bonds_that_tie_it_to_the_surface_Å": {"Co15": [2.41, 2.42, 2.51, 2.54, 2.55]}, "ligands'_bonds_to_metal_atoms_Å": ["PEt₃: P73–Co15 2.39"], "rise_from_its_starting_place_Å": 0.35, "bader_charges_e": {"Co15": 1.12, "P73": 1.64, "sum over the ligands": 0.24}, "moments_muB": {"cell": 72.0, "Co15": 2.59, "sizes on the other Co": "2.62 to 2.64"}, "gap_eV": {"r²SCAN+rVV10": 1.13, "HSE06-D3(BJ)": 3.22}, "band_edges_from_the_vacuum_eV": {"r²SCAN+rVV10": {"highest_filled": -5.25, "lowest_empty": -4.12}, "HSE06-D3(BJ)": {"highest_filled": -5.99, "lowest_empty": -2.77}}, "dipole_e_Å": 0.83, "positions_Å": "Co15 14.63 9.86 13.99; Cl44 14.71 9.71 11.48; Cl45 13.98 7.41 13.77; Cl60 17.13 9.50 13.75; Cl62 15.26 12.20 13.99; Cl63 12.23 10.15 14.04; P73 14.83 9.75 16.37; C74 14.97 8.05 17.05; C75 16.24 7.32 16.62; C76 16.29 10.64 17.04; C77 16.46 10.60 18.55; C78 13.40 10.43 17.29; C79 13.17 11.93 17.06; H80 14.08 7.51 16.71; H81 14.90 8.11 18.14; H82 16.30 7.24 15.53; H83 17.14 7.83 16.97; H84 16.25 6.31 17.02; H85 17.16 10.22 16.53; H86 16.20 11.67 16.68; H87 16.58 9.57 18.91; H88 17.36 11.15 18.84; H89 15.62 11.04 19.07; H90 13.53 10.21 18.35; H91 12.52 9.87 16.95; H92 14.03 12.52 17.39; H93 12.30 12.26 17.61; H94 13.01 12.15 16.00"}, {"state": "PEt₃", "formula": "PC₆H₁₅", "other_starts_relaxed_by_dft_lie_higher_by_eV": [0.1], "bader_charges_e": {"P1": 1.51}}, {"state": "the surface without its Co atom and 2 Cl", "formula": "Co₂₃Cl₄₆", "other_starts_relaxed_by_dft_lie_higher_by_eV": [0.93], "bonded_neighbours_Å": {"Cl43": "Co7 2.34, Co23 2.34", "Cl59": "Co10 2.22, Co23 2.44", "Cl60": "Co16 2.22, Co7 2.44", "Co23": "Cl43 2.34, Cl53 2.43, Cl59 2.44, Cl56 2.50, Cl50 2.50, Cl48 2.52", "Co7": "Cl43 2.34, Cl53 2.43, Cl60 2.44, Cl45 2.50, Cl32 2.51, Cl30 2.52", "Co10": "Cl59 2.22, Cl58 2.27, Cl57 2.29, Cl56 2.29", "Co16": "Cl60 2.22, Cl61 2.27, Cl47 2.29, Cl45 2.29"}, "moments_muB": {"cell": 69.0, "sizes on the other Co": "2.60 to 2.64"}, "gap_eV": {"r²SCAN+rVV10": 1.39, "HSE06-D3(BJ)": 3.7}, "dipole_e_Å": 0.09, "positions_Å": "Co7 14.15 7.48 11.44; Co10 18.08 11.65 13.58; Co16 11.62 7.37 13.58; Co23 16.99 9.37 11.44; Cl43 14.69 9.75 11.33; Cl59 17.01 9.72 13.85; Cl60 13.81 7.60 13.85"}, {"state": "CoCl₂(PEt₃)", "formula": "CoPC₆H₁₅Cl₂", "other_starts_relaxed_by_dft_lie_higher_by_eV": [0.09, 0.1, 0.19], "bonded_neighbours_Å": {"Co1": "Cl2 2.13, Cl3 2.15, P4 2.30"}, "bader_charges_e": {"Co1": 0.96, "Cl2": -0.63, "Cl3": -0.63, "P4": 1.68}, "moments_muB": {"molecule": 3.0, "Co1": 2.5, "Cl2": 0.19, "Cl3": 0.18}, "homo_lumo_gap_eV": {"r²SCAN+rVV10": 1.74, "HSE06-D3(BJ)": 3.62}, "positions_Å": "Co1 8.26 7.32 11.68; Cl2 9.89 6.10 12.29; Cl3 6.24 7.89 12.14; P4 8.73 8.73 9.92; C5 10.43 8.63 9.25; C6 10.73 7.27 8.63; C7 7.60 8.47 8.50; C8 7.83 9.38 7.29; C9 8.50 10.47 10.40; C10 9.23 10.82 11.70; H11 11.10 8.81 10.09; H12 10.57 9.44 8.53; H13 11.77 7.23 8.30; H14 10.57 6.47 9.35; H15 10.11 7.08 7.75; H16 7.69 7.42 8.22; H17 6.59 8.59 8.90; H18 7.71 10.43 7.55; H19 7.11 9.15 6.51; H20 8.83 9.24 6.87; H21 8.82 11.12 9.58; H22 7.42 10.61 10.53; H23 8.86 10.22 12.53; H24 10.30 10.65 11.61; H25 9.08 11.87 11.95"}, {"state": "CoCl₂", "formula": "CoCl₂", "bonded_neighbours_Å": {"Co1": "Cl2 2.06, Cl3 2.06"}, "bader_charges_e": {"Co1": 1.06, "Cl3": -0.53}, "moments_muB": {"molecule": 3.0, "Co1": 2.58, "Cl2": 0.21, "Cl3": 0.21}}]}, "run_times": ["r²SCAN+rVV10 relaxation in our DFT code, with the learned potential PET-MAD choosing the steps, 12 runs (69 to 94 atoms): 333 to 3,120 s each on 16 vCPUs (AMD EPYC, Intel Xeon).", "r²SCAN+rVV10 single point in our DFT code, with a search for lower electronic states, 12 runs (69 to 94 atoms): 234 to 3,171 s each on 16 vCPUs (AMD EPYC, AMD EPYC 9755, Intel Xeon).", "search for low forms with the learned potential PET-MAD and D3(BJ), 6 runs (69 to 94 atoms): 965 to 1,533 s each on 16 vCPUs (AMD EPYC).", "search for low forms with the learned potential PET-MAD and D3(BJ) (72 atoms): 906 s on 32 vCPUs (Intel Xeon).", "rev-vdW-DF2 single point in our DFT code, with a search for lower electronic states, 4 runs (69 to 94 atoms): 100 to 739 s each on 16 vCPUs (AMD EPYC, Intel Xeon).", "RPBE single point in our DFT code, with a search for lower electronic states, 4 runs (69 to 94 atoms): 73 to 199 s each on 16 vCPUs (AMD EPYC).", "HSE06-D3(BJ) single point in our DFT code, with a search for lower electronic states, 3 runs (69 to 94 atoms): 38 to 58 s each on one H100.", "ωB97M-V single point in our DFT code, with a search for lower electronic states, 3 runs (69 to 72 atoms): 124 to 126 s each on one H200.", "anneals by molecular dynamics, and relaxations with a learned potential, and not DFT, 3 runs (69 to 94 atoms): 107 to 139 s each on one shared H100.", "search for a molecule's low forms with the learned potential OrbMol-v2, 3 runs (3 to 25 atoms): 11 to 133 s each on 8 vCPUs (AMD EPYC, Intel Xeon).", "r²SCAN+rVV10 relaxation of a molecule in our DFT code, with the learned potential OrbMol-v2 choosing the steps, 7 runs (3 to 25 atoms): 30 to 650 s each on 16 vCPUs (AMD EPYC, Intel Xeon).", "r²SCAN+rVV10 single point of a molecule in our DFT code, with a search for lower electronic states, 3 runs (3 to 22 atoms): 62 to 79 s each on 8 vCPUs (AMD EPYC).", "rev-vdW-DF2 single point of a molecule in our DFT code, with a search for lower electronic states, 2 runs (3 to 22 atoms): 40 s each on 8 vCPUs (AMD EPYC).", "RPBE single point of a molecule in our DFT code, with a search for lower electronic states, 2 runs (3 to 22 atoms): 18 to 25 s each on 8 vCPUs (AMD EPYC).", "HSE06-D3(BJ) single point of a molecule in our DFT code, with a search for lower electronic states, 2 runs (3 to 22 atoms): 15 to 17 s each on one H200.", "ωB97M-V single point of a molecule in our DFT code, with a search for lower electronic states, 2 runs (3 to 22 atoms): 21 to 27 s each on one H200.", "r²SCAN+rVV10 single point of a molecule in our DFT code, with a search for lower electronic states, 4 runs (25 atoms): 176 to 438 s each on 16 vCPUs (AMD EPYC, Intel Xeon).", "rev-vdW-DF2 single point of a molecule in our DFT code, with a search for lower electronic states (25 atoms): 223 s on 16 vCPUs (Intel Xeon).", "RPBE single point of a molecule in our DFT code, with a search for lower electronic states (25 atoms): 89 s on 16 vCPUs (AMD EPYC).", "HSE06-D3(BJ) single point of a molecule in our DFT code, with a search for lower electronic states (25 atoms): 32 s on one H100.", "ωB97M-V single point of a molecule in our DFT code, with a search for lower electronic states (25 atoms): 56 s on one H100.", "HSE06-D3(BJ) single point in our DFT code, with a search for lower electronic states (69 atoms): 52 s on one H200.", "r²SCAN+rVV10 single point of the bulk crystal in our DFT code, with a search for lower electronic states (3 atoms): 8 s on 16 vCPUs (AMD EPYC).", "rev-vdW-DF2 single point of the bulk crystal in our DFT code, with a search for lower electronic states (3 atoms): 6 s on 16 vCPUs (AMD EPYC).", "RPBE single point of the bulk crystal in our DFT code, with a search for lower electronic states (3 atoms): 6 s on 16 vCPUs (AMD EPYC).", "HSE06-D3(BJ) single point of the bulk crystal in our DFT code, with a search for lower electronic states (3 atoms): 100 s on 16 vCPUs (AMD EPYC).", "ωB97M-V single point of the bulk crystal in our DFT code, with a search for lower electronic states (3 atoms): 30 s on one H200."]}